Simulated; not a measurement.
{"formula": "Ba2ZnUO6", "space_group": "Fm-3m", "property": "relaxed structure and formation energy", "method": {"name": "r²SCAN", "program": "dft", "known_error": "On compounds of Pa to Cm in our tests, with or without rVV10, it missed over 50 measured formation enthalpies by 0.07 to 0.08 eV per atom and 147 volumes by 2.2% on average."}, "notes": ["The values with spin–orbit coupling rest on a further run, with no atom moved. All the others leave it out. With Pa to Cm we haven't tested the coupling's effect on the formation energy against measurement, and it can differ much between functionals and between programs.", "The hull is built from a list of measured and predicted phases of these elements, in the same method. Most of those were relaxed by a learned potential and then loosely by DFT, which in a few left the potential's cell as it was.", "In our tests the cohesive energies of Th to Cm missed by up to 1 eV per atom.", "The formation energy is relative to bcc Ba, hcp Zn, α-U and O₂ molecules.", "Our list of phases has no other structure of this formula, so none was compared.", "Uranium has no stable isotope, so this crystal is radioactive.", "Where empty 5f levels set the gap, that in r²SCAN can be far narrower than a hybrid functional's, and we haven't tested it against measurement.", "With spin–orbit coupling a gap in r²SCAN is usually too narrow, so it needn't be nearer the real one than the gap without."], "caution": "Some of these results are doubtful; see the notes after them.", "values": {"formation_energy_eV_per_atom": -3.021, "energy_above_hull_meV_per_atom": 5, "cohesive_energy_eV_per_atom": 5.83, "band_gap_eV": 1.95, "gap_is_direct": true, "least_direct_gap_eV": 1.95, "density_g_per_cm3": 7.56, "volume_Å3_per_atom": 14.81, "magnetic_order": "none", "formation_energy_with_spin_orbit_eV_per_atom": -3.048, "band_gap_with_spin_orbit_eV": 1.63, "least_direct_gap_with_spin_orbit_eV": 1.63, "dimensions_of_bonding": 3, "is_polar": false, "nearest_neighbours_Å": {"U–O": 2.08, "Zn–O": 2.12, "Ba–O": 2.97}, "neighbours": {"Ba": "12 O at 2.97 Å [BaO₁₂ cuboctahedron]", "Zn": "6 O at 2.12 Å [ZnO₆ octahedron]", "U": "6 O at 2.08 Å [UO₆ octahedron]", "O": "1 U at 2.08 Å, 1 Zn at 2.12 Å and 4 Ba at 2.97 Å"}, "shortest_distances_of_other_pairs_Å": {"Ba–Zn": 3.64, "Ba–U": 3.64}, "lowest_mixture_of_other_formulas": [{"formula": "Ba2UO5", "space_group": "C2/c", "share_of_atoms": 0.8, "formation_energy_eV_per_atom": -3.374, "structure_is_from": "Alexandria"}, {"formula": "ZnO", "space_group": "P6_3mc", "share_of_atoms": 0.2, "formation_energy_eV_per_atom": -1.636, "structure_is_from": "the Materials Project"}], "energy_above_that_mixture_meV_per_atom": 5}, "structure": {"cell": {"a": 8.398}, "sites": [["Ba", "8c", 0.25, 0.25, 0.25], ["Zn", "4a", 0, 0, 0], ["U", "4b", 0.5, 0.5, 0.5], ["O", "24e", 0.2523, 0, 0]], "relaxed_in": "r²SCAN", "before_relaxation": {"source": "a calculated one from the Materials Project", "space_group": "Fm-3m", "cell": {"a": 8.5}, "sites": [["Ba", "8c", 0.25, 0.25, 0.25], ["Zn", "4a", 0, 0, 0], ["U", "4b", 0.5, 0.5, 0.5], ["O", "24e", 0.2538, 0, 0]]}}, "measured": ["The measured highest Raman-active phonon that isn't an LO mode is 762 cm⁻¹, by Raman scattering (Liegeois-Duyckaerts and Tarte, Spectrochimica Acta Part A, 1974)."], "notes_on_the_results": {"notes": ["A learned potential took the relaxation's first steps, and DFT finished it. Its relaxation looked for no distortion of lower symmetry, except any that an order of spins or orbitals brings. A separate calculation of its harmonic phonons, in the same method, gave an imaginary mode. That may mean that the crystal would distort at 0 K. These values are for the structure as given.", "Through its 12 O, Ba shares faces with 6 Ba, 4 Zn and 4 U, and corners with 12 Ba. Through its 6 O, Zn shares faces with 8 Ba, and corners with 6 U. Through its 6 O, U shares faces with 8 Ba, and corners with 6 Zn.", "The relaxed crystal is itself among the listed phases, one from the Materials Project, and the Materials Project or the COD lists a sample in its space group.", "No moments survive from a start with parallel spins.", "The band gap is direct, at L."]}, "run_times": {"relaxation_and_ground_state": ["r²SCAN single point, 3 runs (10 atoms): from 3 s (7×7×7 k-mesh) to 9 s (4×4×4 k-mesh, spin-polarised) on 4 vCPUs, summing to 15 s.", "r²SCAN relaxation (10 atoms, 4×4×4 k-mesh, 5 steps): 27 s on 4 vCPUs (Intel Xeon Platinum 8259CL).", "r²SCAN single point with band energies, 2 runs (10 atoms, 4×4×4 k-mesh): 7 s (bands at 34 k-points) and 7 s (bands at 27 k-points) on 4 vCPUs (AMD EPYC).", "r²SCAN+SOC single point with band energies (10 atoms, 4×4×4 k-mesh, bands at 8 k-points): 22 s on 4 vCPUs (AMD EPYC).", "r²SCAN+SOC single point with band energies (10 atoms, 4×4×4 k-mesh, with a search for the band edges over many further k-points): 27 s on 16 vCPUs (AMD EPYC).", "Together these used 12 vCPU-minutes."]}}